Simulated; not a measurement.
{"formula": "Cs3Ag2NiCl9", "space_group": "P-3m1", "property": "altermagnetism and spin splitting", "method": {"name": "r²SCAN+U+rVV10 (U = 2.4 eV on Ni)", "program": "dft", "known_error": "Its classing of a given order agreed with a second analysis for all 137 antiferromagnets in our tests, so it is as sure as the calculated order and structure."}, "notes": ["The remaining notes are on the crystal's structure and ground state.", "r²SCAN+U+rVV10 can choose the wrong magnetic order, or give one to a crystal that really has none."], "caution": "The crystal's structure or ground state is in some doubt; see the notes after the results.", "values": {"is_altermagnet": false, "largest_spin_moment_within_a_sphere_μB": 1.59}, "structure": {"cell": {"a": 7.127, "c": 8.743}, "sites": [["Cs", "1a", 0, 0, 0], ["Cs", "2d", "1/3", "2/3", 0.3358], ["Ag", "2d", "1/3", "2/3", 0.829], ["Ni", "1b", 0, 0, 0.5], ["Cl", "3e", 0.5, 0, 0], ["Cl", "6i", 0.1595, 0.8405, 0.6598]], "relaxed_in": "r²SCAN+U+rVV10 (U = 2.4 eV on Ni)", "starting_structure": "a calculated one from the Alexandria database"}, "ground_state": {"method": "r²SCAN+U+rVV10", "program": "dft", "energy_above_hull_meV_per_atom": 40, "magnetic_order": "antiferromagnetic"}, "notes_on_the_results": {"notes": ["In the calculated order, spins are parallel out to 7.13 Å, and opposed in all of the Ni–Ni pairs at 8.74 Å and in all at 11.28 Å. The real crystal's pattern can be another.", "It isn't an altermagnet, since a translation takes one spin's atoms to the other's, which makes the two spins' bands the same at every k-point. None of the orders that were searched is one.", "The remaining notes are on the crystal's structure and ground state.", "The ground state's Fermi level lies about 0.4 eV below a gap of about 1.7 eV, with 4 holes between them for every 30 atoms.", "The crystal comes out as a metal with its U, which suits insulators: a U favours moments, and an order of charges or orbitals that would open a gap can be missed."]}}